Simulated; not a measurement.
{"formula": "KTlPuCl6", "space_group": "Cc", "property": "electric field gradients and quadrupole couplings", "method": {"name": "r²SCAN+U (U = 1 eV on Pu)", "program": "dft", "known_error": "In our tests on 74 crystals, none a known magnet or with a U, 83 quadrupole couplings lay typically 10% from the measured ones, but small ones can be far off, and in four salts with nearly degenerate d orbitals Fe's Mössbauer splittings were mostly 1.6 to 3 times too large."}, "notes": ["The gradients are for atoms at rest. Vzz is the tensor's principal value of largest size. A coupling is the size of eQVzz/h, for the isotope's tabulated quadrupole moment Q (Stone, IAEA, INDC(NDS)-0833, 2021). A site's number counts its element's sites in the structure's order.", "Spin–orbit coupling is left out, which can move the gradients at and beside Tl and Pu. In our tests it moved some heavy elements' by next to nothing, and Bi's in Bi₂Se₃ by over half.", "We haven't compared a gradient at Tl with measurement, so the known error doesn't cover it.", "The gradients are those of the magnetic state, whose order, uneven filling of the orbitals or slight distortion can give a site a gradient or an asymmetry that the structure's symmetry forbids. Where it makes a site's atoms differ, the largest is given. An NQR line leaves out the hyperfine field of that order, which would split it.", "The remaining notes are on the crystal's structure and ground state.", "r²SCAN+U can choose the wrong magnetic order, or give one to a crystal that really has none."], "caution": "The crystal's structure or ground state is in some doubt; see the notes after the results.", "structure": {"cell": {"a": 7.353, "b": 12.971, "c": 11.408, "beta": 90.37}, "sites": [["K", "4a", 0, 0.1752, 0], ["Tl", "4a", 0.0052, 0.4855, 0.2752], ["Pu", "4a", 0.0027, 0.1553, 0.3993], ["Cl", "4a", 0.0677, 0.013, 0.7828], ["Cl", "4a", 0.2048, 0.2642, 0.2587], ["Cl", "4a", 0.2302, 0.2978, 0.7629], ["Cl", "4a", 0.2853, 0.4605, 0.0222], ["Cl", "4a", 0.2958, 0.1089, 0.5191], ["Cl", "4a", 0.4363, 0.1692, 0.0026]], "relaxed_in": "r²SCAN+U (U = 1 eV on Pu)", "starting_structure": "a calculated one from the Alexandria database"}, "values": {"sites": {"K": {"Vzz_1e21_V_per_m2": 0.72, "asymmetry": 0.72, "isotope": "39K", "quadrupole_coupling_size_MHz": 1.06, "highest_NQR_line_MHz": 0.572}, "Tl": {"Vzz_1e21_V_per_m2": 3.51, "asymmetry": 0.53}, "Pu": {"Vzz_1e21_V_per_m2": null}, "Cl1": {"Vzz_1e21_V_per_m2": 4.35, "asymmetry": 0.13, "Vzz_axis": "towards a neighbouring Pu", "isotope": "35Cl", "quadrupole_coupling_size_MHz": 8.6, "highest_NQR_line_MHz": 4.31}, "Cl2": {"Vzz_1e21_V_per_m2": 3.68, "asymmetry": 0.21, "Vzz_axis": "towards a neighbouring Pu", "isotope": "35Cl", "quadrupole_coupling_size_MHz": 7.27, "highest_NQR_line_MHz": 3.66}, "Cl3": {"Vzz_1e21_V_per_m2": 4.32, "asymmetry": 0.02, "Vzz_axis": "at 17° to its shortest bond (to Pu)", "isotope": "35Cl", "quadrupole_coupling_size_MHz": 8.53, "highest_NQR_line_MHz": 4.27}, "Cl4": {"Vzz_1e21_V_per_m2": 4.93, "asymmetry": 0.22, "Vzz_axis": "towards a neighbouring Pu", "isotope": "35Cl", "quadrupole_coupling_size_MHz": 9.74, "highest_NQR_line_MHz": 4.91}, "Cl5": {"Vzz_1e21_V_per_m2": 5.01, "asymmetry": 0.28, "Vzz_axis": "towards a neighbouring Pu", "isotope": "35Cl", "quadrupole_coupling_size_MHz": 9.91, "highest_NQR_line_MHz": 5.02}, "Cl6": {"Vzz_1e21_V_per_m2": 5.14, "asymmetry": 0.13, "Vzz_axis": "towards a neighbouring Pu", "isotope": "35Cl", "quadrupole_coupling_size_MHz": 10.2, "highest_NQR_line_MHz": 5.09}}}, "ground_state": {"method": "r²SCAN+U", "program": "dft", "energy_above_hull_meV_per_atom": 8, "magnetic_order": "ferromagnetic", "kind_of_order_is_decided_in_this_method": false}, "notes_on_the_results": {"notes": ["In 10²¹ V/m², Vzz comes out as −28.9 (asymmetry 0.61) at Pu. That isn't given as a value, since the f shell may be partly filled, and this calculation can't be relied on for which of its orbitals are filled.", "By Löwdin's projections, Cl4's p orbital along the axis of Vzz holds 1.73 electrons, and the two across it 1.84 each on average; Cl5's p orbital along the axis of Vzz holds 1.74 electrons, and the two across it 1.84 each on average; Cl6's p orbital along the axis of Vzz holds 1.74 electrons, and the two across it 1.84 each on average. These counts move charge from anions to cations, so they compare only between sites with like neighbours, and to about 0.03 electron. In our tests an imbalance of under 0.2 electron followed the gradient poorly.", "The remaining notes are on the crystal's structure and ground state.", "The crystal's relaxation moved far from the starting structure.", "The crystal's relaxation began in space group P-31c with 18 atoms in the primitive cell, and didn't keep that symmetry.", "The ground state's moments on plutonium are the spins alone, without the orbital moments that spin–orbit coupling brings. The real moments on plutonium, and their order, may be quite different, or they may vanish.", "The magnetic order is undecided, since the lowest states are too close to rank with confidence.", "The electrons with a U may settle in several states, and this is the lowest that a search found in this cell. An order of f orbitals can distort a crystal far more here than it really does."]}, "run_times": {"this_property": ["r²SCAN+U single point with electric field gradients (18 atoms, 75 k-points, spin-polarised): 1.7 min on 16 vCPUs (Intel Xeon).", "r²SCAN+U single point (18 atoms, 75 k-points, spin-polarised): 92 s on 16 vCPUs (Intel Xeon).", "Together these used 52 vCPU-minutes."]}}